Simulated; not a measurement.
{"formula": "Ca4Ti3O10", "space_group": "I4/mmm", "property": "electric field gradients and quadrupole couplings", "method": {"name": "r²SCAN", "program": "dft", "known_error": "In our tests on 74 crystals, 83 quadrupole couplings of various elements lay typically 10% from the measured ones, and within 25% four times in five, though small ones can be far off."}, "notes": ["The gradients are for atoms at rest. Vzz is the tensor's principal value of largest size. A coupling is the size of eQVzz/h, for the isotope's tabulated quadrupole moment Q (Stone, IAEA, INDC(NDS)-0833, 2021). A site's number counts its element's sites in the structure's order.", "The remaining notes are on the crystal's structure and ground state.", "The gap in r²SCAN is typically 20 to 30% too narrow, by our tests."], "caution": "The crystal's structure or ground state is in some doubt; see the notes after the results.", "structure": {"cell": {"a": 3.847, "c": 27.157}, "sites": [["Ca", "4e", 0, 0, 0.2968], ["Ca", "4e", 0, 0, 0.4309], ["Ti", "2a", 0, 0, 0], ["Ti", "4e", 0, 0, 0.1435], ["O", "4c", 0, 0.5, 0], ["O", "4e", 0, 0, 0.0709], ["O", "4e", 0, 0, 0.2141], ["O", "8g", 0, 0.5, 0.1418]], "relaxed_in": "r²SCAN", "starting_structure": "a calculated one from the Open Quantum Materials Database"}, "values": {"sites": {"Ca1": {"Vzz_1e21_V_per_m2": -3.85, "asymmetry": 0.0, "isotope": "43Ca", "quadrupole_coupling_size_MHz": 3.8, "highest_NQR_line_MHz": 0.814}, "Ca2": {"Vzz_1e21_V_per_m2": 0.39, "asymmetry": 0.0, "isotope": "43Ca", "quadrupole_coupling_size_MHz": 0.385, "highest_NQR_line_MHz": 0.082}, "Ti1": {"Vzz_1e21_V_per_m2": -0.43, "asymmetry": 0.0, "Vzz_axis": "along c (towards a neighbouring O)", "isotope": "49Ti", "quadrupole_coupling_size_MHz": 2.55, "highest_NQR_line_MHz": 0.545}, "Ti2": {"Vzz_1e21_V_per_m2": -0.33, "asymmetry": 0.0, "Vzz_axis": "along c (towards a neighbouring O)", "isotope": "49Ti", "quadrupole_coupling_size_MHz": 2.0, "highest_NQR_line_MHz": 0.429}, "O1": {"Vzz_1e21_V_per_m2": -0.55, "asymmetry": 0.37, "isotope": "17O", "quadrupole_coupling_size_MHz": 0.339, "highest_NQR_line_MHz": 0.099}, "O2": {"Vzz_1e21_V_per_m2": 0.47, "asymmetry": 0.0, "isotope": "17O", "quadrupole_coupling_size_MHz": 0.291, "highest_NQR_line_MHz": 0.087}, "O3": {"Vzz_1e21_V_per_m2": -1.57, "asymmetry": 0.0, "isotope": "17O", "quadrupole_coupling_size_MHz": 0.974, "highest_NQR_line_MHz": 0.292}, "O4": {"Vzz_1e21_V_per_m2": -0.83, "asymmetry": 0.42, "isotope": "17O", "quadrupole_coupling_size_MHz": 0.513, "highest_NQR_line_MHz": 0.149}}}, "ground_state": {"method": "r²SCAN", "program": "dft", "energy_above_hull_meV_per_atom": 51, "magnetic_order": "none"}, "notes_on_the_results": {"notes": ["The remaining notes are on the crystal's structure and ground state.", "Another structure of this formula, one from the Materials Project in space group Pbca, lies 44 meV per atom below the crystal."]}, "run_times": {"this_property": ["r²SCAN single point with electric field gradients (17 atoms, 200 k-points): 12 s on 4 vCPUs (AMD EPYC)."]}}